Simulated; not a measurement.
{"formula": "Na2Ir(OH)6", "space_group": "P-1", "property": "altermagnetism and spin splitting", "method": {"name": "r²SCAN+rVV10", "program": "dft", "known_error": "Its classing of a given order agreed with a second analysis for all 137 antiferromagnets in our tests, so it is as sure as the calculated order and structure."}, "notes": ["In the calculated order, spins are opposed in all of the Ir–Ir pairs at 5.64 Å and in none at 5.71 Å. The real crystal's pattern can be another.", "The values leave out spin–orbit coupling.", "The remaining notes are on the crystal's structure and ground state.", "Without a U, the gap in r²SCAN+rVV10 of a compound with moments on an open d shell can be several times too narrow.", "The magnetic orders were compared without spin–orbit coupling, which is strong on Ir, and can change which is lowest.", "r²SCAN+rVV10 can choose the wrong magnetic order, or give one to a crystal that really has none."], "structure": {"cell": {"a": 5.643, "b": 5.706, "c": 5.725, "alpha": 60.53, "beta": 61.25, "gamma": 60.99}, "sites": [["Na", "2i", 0.3362, 0.3307, 0.3349], ["Ir", "1a", 0, 0, 0], ["O", "2i", 0.0915, 0.3632, 0.7871], ["O", "2i", 0.2076, 0.9185, 0.6259], ["O", "2i", 0.3733, 0.7912, 0.0753], ["H", "2i", 0.1078, 0.8244, 0.6208], ["H", "2i", 0.1738, 0.3811, 0.8895], ["H", "2i", 0.3749, 0.8598, 0.1991]], "relaxed_in": "r²SCAN+rVV10", "starting_structure": "a calculated one from the Open Quantum Materials Database"}, "values": {"is_altermagnet": false, "largest_spin_moment_within_a_sphere_μB": 0.5}, "ground_state": {"method": "r²SCAN+rVV10", "program": "dft", "energy_above_hull_meV_per_atom": 21, "magnetic_order": "antiferromagnetic"}, "notes_on_the_results": {"notes": ["It isn't an altermagnet, since a translation takes one spin's atoms to the other's, which makes the two spins' bands the same at every k-point. None of the orders that were searched is one.", "The remaining notes are on the crystal's structure and ground state.", "The crystal's relaxation began in space group R-3 with 15 atoms in the primitive cell, and didn't keep that symmetry."]}}